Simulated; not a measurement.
{"formula": "Ba5Ga3Al2Sn", "space_group": "P-6m2", "property": "Bader charges", "method": {"name": "r²SCAN, with Bader's analysis of the density", "program": "our DFT code", "known_error": "In our tests on over 100 crystals, our DFT code's and VASP's mean charges of an element differed by 0.01 e in the median, and by about 0.3 e at most, in perchlorates, where our DFT code's match a calculation with all the electrons."}, "notes": ["A Bader charge is not an oxidation state: in a salt it's usually smaller, and in an alloy it also counts how the atoms share the space.", "Our own script averages the atoms' charges, and gives any maximum of the density on a bond between two like atoms of a non-metal or metalloid to those atoms.", "Electrons between the atoms, as in an electride, count as an atom's unless the density has a maximum there.", "The values leave out spin–orbit coupling."], "values": {"mean_charges_e": {"Ba": 1.1, "Ga": -1.14, "Al": 0.08, "Sn": -2.2}, "mean_basin_volumes_Å3": {"Ba": 31.8, "Ga": 27.0, "Al": 27.9, "Sn": 63.5}}, "structure": {"cell": {"a": 6.233, "c": 10.673}, "sites": [["Ba", "1a", 0, 0, 0], ["Ba", "2h", "1/3", "2/3", 0.3333], ["Ba", "2i", "2/3", "1/3", 0.2049], ["Ga", "3k", 0.8035, 0.1965, 0.5], ["Al", "2g", 0, 0, 0.3554], ["Sn", "1c", "1/3", "2/3", 0]], "relaxed_in": "r²SCAN", "starting_structure": "a calculated one from the Open Quantum Materials Database"}, "ground_state": {"method": "r²SCAN", "program": "our DFT code", "energy_above_hull_meV_per_atom": 27, "magnetic_order": "none"}, "run_times": {"this_property": ["Our DFT code, r²SCAN single point with Bader charges (11 atoms, 320 k-points): 33 s on 4 vCPUs (AMD EPYC)."]}}